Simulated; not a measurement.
{"formula": "TiNi3", "space_group": "P6_3/mmc", "property": "shifts of the vibrations at Γ with pressure", "method": {"name": "harmonic modes at Γ, from force constants by perturbation theory in r²SCAN, in cells with 2% less and more volume, with the shape and atoms relaxed", "program": "The DFT code, with our own scripts for the modes and their slopes", "known_error": "In our only test on a metal, Sb, the slope was nearly twice the measured one, while in 14 insulators without moments, half of 62 measured slopes, all under 10 cm⁻¹ per GPa, were met within 0.4."}, "notes": ["A Grüneisen parameter is −d ln ν/d ln V, and a slope is that times the frequency over the bulk modulus, both at zero pressure and 0 K.", "In our tests, two codes' Grüneisen parameters differed by up to 0.15 for lines above 170 cm⁻¹, and mostly by up to 0.4 for those from 90 to 150, and none under 90 was compared. For a line near 90 cm⁻¹ that pressure softens fast, they were −5.9 and −4.4.", "In our tests on 20 non-magnetic metals in r²SCAN, 1.5 times the k-points along each axis changed the highest line's Grüneisen parameter by 3% or less in 18, and by 10 and 14% in the other two.", "The k-points can move a metal's low modes far: in our tests a denser mesh raised one by half in one metal, and made a large imaginary one real in another."], "caution": "Some of these results are doubtful; see the notes after them.", "values": {"highest_mode_slope_cm-1_per_GPa": 3.1, "highest_mode_gruneisen_parameter": 2.2, "least_gruneisen_parameter_of_modes_from_50_cm-1": 1.3, "modes": [{"frequency_cm-1": 111, "symmetry": "E2u", "allowed_in": "neither Raman nor infrared", "gruneisen_parameter": 1.5, "slope_cm-1_per_GPa": 0.8, "kinetic_energy_and_motion": "Ni 81%, Ti 19%"}, {"frequency_cm-1": 126, "symmetry": "E2g", "allowed_in": "Raman", "gruneisen_parameter": 1.3, "slope_cm-1_per_GPa": 0.8, "kinetic_energy_and_motion": "Ni 81%, Ti 19%"}, {"frequency_cm-1": 145, "symmetry": "A2u", "allowed_in": "infrared", "gruneisen_parameter": 2.0, "slope_cm-1_per_GPa": 1.3, "kinetic_energy_and_motion": "Ti 69%, Ni 31%"}, {"frequency_cm-1": 147, "symmetry": "E1u", "allowed_in": "infrared", "gruneisen_parameter": 1.8, "slope_cm-1_per_GPa": 1.2, "kinetic_energy_and_motion": "Ti 58%, Ni 42%"}, {"frequency_cm-1": 164, "symmetry": "B1u", "allowed_in": "neither Raman nor infrared", "gruneisen_parameter": 1.4, "slope_cm-1_per_GPa": 1.1, "kinetic_energy_and_motion": "Ni 100%"}, {"frequency_cm-1": 165, "symmetry": "E1u", "allowed_in": "infrared", "gruneisen_parameter": 1.5, "slope_cm-1_per_GPa": 1.1, "kinetic_energy_and_motion": "Ni 92%"}, {"frequency_cm-1": 172, "symmetry": "E2u", "allowed_in": "neither Raman nor infrared", "gruneisen_parameter": 1.48, "slope_cm-1_per_GPa": 1.2, "kinetic_energy_and_motion": "Ni 88%"}, {"frequency_cm-1": 189, "symmetry": "A1u", "allowed_in": "neither Raman nor infrared", "gruneisen_parameter": 1.72, "slope_cm-1_per_GPa": 1.5, "kinetic_energy_and_motion": "Ni 100%"}, {"frequency_cm-1": 190, "symmetry": "E2u", "allowed_in": "neither Raman nor infrared", "gruneisen_parameter": 1.73, "slope_cm-1_per_GPa": 1.5, "kinetic_energy_and_motion": "Ni 77%, Ti 23%"}, {"frequency_cm-1": 194, "symmetry": "E2g", "allowed_in": "Raman", "gruneisen_parameter": 1.63, "slope_cm-1_per_GPa": 1.5, "kinetic_energy_and_motion": "Ni 54%, Ti 46%"}, {"frequency_cm-1": 195, "symmetry": "E1u", "allowed_in": "infrared", "gruneisen_parameter": 1.65, "slope_cm-1_per_GPa": 1.5, "kinetic_energy_and_motion": "Ni 90%"}, {"frequency_cm-1": 200, "symmetry": "A2g", "allowed_in": "neither Raman nor infrared", "gruneisen_parameter": 1.64, "slope_cm-1_per_GPa": 1.5, "kinetic_energy_and_motion": "Ni 100%"}, {"frequency_cm-1": 209, "symmetry": "B2u", "allowed_in": "neither Raman nor infrared", "gruneisen_parameter": 1.6, "slope_cm-1_per_GPa": 1.6, "kinetic_energy_and_motion": "Ni 70%, Ti 30%"}, {"frequency_cm-1": 215, "symmetry": "E1u", "allowed_in": "infrared", "gruneisen_parameter": 1.82, "slope_cm-1_per_GPa": 1.8, "kinetic_energy_and_motion": "Ni 71%, Ti 29%"}, {"frequency_cm-1": 219, "symmetry": "E1g", "allowed_in": "Raman", "gruneisen_parameter": 1.84, "slope_cm-1_per_GPa": 1.9, "kinetic_energy_and_motion": "Ni 100%"}, {"frequency_cm-1": 225, "symmetry": "B1u", "allowed_in": "neither Raman nor infrared", "gruneisen_parameter": 1.75, "slope_cm-1_per_GPa": 1.8, "kinetic_energy_and_motion": "Ni 100%"}, {"frequency_cm-1": 225, "symmetry": "A2u", "allowed_in": "infrared", "gruneisen_parameter": 2.02, "slope_cm-1_per_GPa": 2.1, "kinetic_energy_and_motion": "Ti 71%, Ni 29%"}, {"frequency_cm-1": 226, "symmetry": "B1g", "allowed_in": "neither Raman nor infrared", "gruneisen_parameter": 1.91, "slope_cm-1_per_GPa": 2.0, "kinetic_energy_and_motion": "Ni 100%"}, {"frequency_cm-1": 233, "symmetry": "E2u", "allowed_in": "neither Raman nor infrared", "gruneisen_parameter": 1.94, "slope_cm-1_per_GPa": 2.1, "kinetic_energy_and_motion": "Ni 83%, Ti 17%"}, {"frequency_cm-1": 235, "symmetry": "B2u", "allowed_in": "neither Raman nor infrared", "gruneisen_parameter": 1.98, "slope_cm-1_per_GPa": 2.2, "kinetic_energy_and_motion": "Ni 58%, Ti 42%"}, {"frequency_cm-1": 271, "symmetry": "E1u", "allowed_in": "infrared", "gruneisen_parameter": 2.26, "slope_cm-1_per_GPa": 2.9, "kinetic_energy_and_motion": "Ni 52%, Ti 48%"}, {"frequency_cm-1": 273, "symmetry": "E2g", "allowed_in": "Raman", "gruneisen_parameter": 2.29, "slope_cm-1_per_GPa": 2.9, "kinetic_energy_and_motion": "Ni 65%, Ti 35%"}, {"frequency_cm-1": 273, "symmetry": "B1g", "allowed_in": "neither Raman nor infrared", "gruneisen_parameter": 1.55, "slope_cm-1_per_GPa": 2.0, "kinetic_energy_and_motion": "Ti 100%"}, {"frequency_cm-1": 273, "symmetry": "B2u", "allowed_in": "neither Raman nor infrared", "gruneisen_parameter": 2.14, "slope_cm-1_per_GPa": 2.7, "kinetic_energy_and_motion": "Ni 94%"}, {"frequency_cm-1": 279, "symmetry": "A2u", "allowed_in": "infrared", "gruneisen_parameter": 2.47, "slope_cm-1_per_GPa": 3.2, "kinetic_energy_and_motion": "Ni 69%, Ti 31%"}, {"frequency_cm-1": 283, "symmetry": "A1g", "allowed_in": "Raman", "gruneisen_parameter": 2.08, "slope_cm-1_per_GPa": 2.8, "kinetic_energy_and_motion": "Ni 100%"}, {"frequency_cm-1": 284, "symmetry": "E2u", "allowed_in": "neither Raman nor infrared", "gruneisen_parameter": 2.35, "slope_cm-1_per_GPa": 3.1, "kinetic_energy_and_motion": "Ni 71%, Ti 29%"}, {"frequency_cm-1": 289, "symmetry": "E1u", "allowed_in": "infrared", "gruneisen_parameter": 2.34, "slope_cm-1_per_GPa": 3.2, "kinetic_energy_and_motion": "Ni 75%, Ti 25%"}, {"frequency_cm-1": 292, "symmetry": "A2u", "allowed_in": "infrared", "gruneisen_parameter": 2.21, "slope_cm-1_per_GPa": 3.0, "kinetic_energy_and_motion": "Ni 92%"}, {"frequency_cm-1": 299, "symmetry": "B2u", "allowed_in": "neither Raman nor infrared", "gruneisen_parameter": 2.2, "slope_cm-1_per_GPa": 3.1, "kinetic_energy_and_motion": "Ni 78%, Ti 22%"}], "bulk_modulus_GPa": 214, "percent_change_of_axes_for_1_percent_of_volume": {"a": 0.34, "c": 0.32}}, "structure": {"cell": {"a": 5.053, "c": 8.237}, "sites": [["Ti", "2a", 0, 0, 0], ["Ti", "2c", "1/3", "2/3", 0.25], ["Ni", "6g", 0.5, 0, 0], ["Ni", "6h", 0.8278, 0.6556, 0.25]], "relaxed_in": "r²SCAN", "starting_structure": "a measured one from the Crystallography Open Database"}, "ground_state": {"method": "r²SCAN", "program": "dft", "energy_above_hull_meV_per_atom": 0, "magnetic_order": "none"}, "notes_on_the_results": {"notes": ["If it's really a metal, free electrons largely hide the infrared lines.", "A separate calculation of its harmonic spectrum, by frozen waves, found no imaginary mode at its own wavevectors."]}, "run_times": {"this_property": ["r²SCAN relaxation in a fixed cell, 5 runs (16 atoms, 600 k-points): from 9 s (1 step) to 18 s (3 steps) on 16 vCPUs (AMD EPYC), summing to 77 s.", "r²SCAN DFPT Γ-point phonons with their ground state, 3 runs (16 atoms, 600 k-points): 62 to 67 min each on 16 vCPUs (AMD EPYC), summing to 3.2 h.", "Together these used 52 vCPU-hours."]}}